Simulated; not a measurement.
{"formula": "CuSCN", "space_group": "Pbca", "property": "an insulator's quasiparticle gap, with spin–orbit coupling", "method": {"name": "G₀W₀ with spin–orbit coupling, starting from the crystal as relaxed in r²SCAN", "program": "dft", "run_in": "G₀W₀ with spin–orbit coupling", "as_run": ["G₀W₀ from r²SCAN, by the DFT code, on the structure that r²SCAN relaxed in the DFT code, with the screening's full dependence on frequency and without phonons. Each band edge is then moved as spin–orbit coupling moves it in r²SCAN."], "by_quantity": ["band gap, least direct gap: G₀W₀ from r²SCAN, plus r²SCAN's shift by spin–orbit coupling"], "in_general": "One step of many-body perturbation theory corrects the band edges, usually r²SCAN's. With elements beyond Ni, each then moves as spin–orbit coupling moves it in r²SCAN. Excitons and phonons are left out. On 23 heavy-atom crystals it missed measured gaps by 0.2 eV on average and 0.9 at worst, mostly too wide. Beyond those, CsF's was 0.8 too narrow. Those tests extrapolated the basis, where this calculation takes the DFT code's correction for it, and their errors needn't hold where compact d or f levels form a band edge. The DFT code calculates the quasiparticle levels, and r²SCAN's with and without the coupling. Our own scripts extrapolate the first in k-points, apply the DFT code's correction for the incomplete basis, interpolate them onto the crystal's denser bands, and add the coupling's effect.", "caveats": ["No parameter was fitted to measurement, but r²SCAN is G₀W₀'s usual start here because it came nearest to measured gaps in tests, which may have included this crystal."]}, "notes": ["G₀W₀ from r²SCAN, by the DFT code, on the structure that r²SCAN relaxed in the DFT code, with the screening's full dependence on frequency and without phonons. Each band edge is then moved as spin–orbit coupling moves it in r²SCAN."], "caution": "Some of these results are doubtful; see the notes after them.", "values": {"band_gap_by_G₀W₀_plus_r²SCAN's_shift_by_spin–orbit_coupling_in_eV": 4.01, "least_direct_gap_by_G₀W₀_plus_r²SCAN's_shift_by_spin–orbit_coupling_in_eV": 4.01, "excess_of_the_least_direct_gap_over_the_band_gap_by_G₀W₀_plus_r²SCAN's_shift_by_spin–orbit_coupling_in_eV": 0}, "structure": {"cell": {"a": 6.581, "b": 10.969, "c": 7.146}, "sites": [["Cu", "8c", 0.1411, 0.1858, 0.1534], ["C", "8c", 0.1379, 0.5755, 0.7956], ["N", "8c", 0.1186, 0.0221, 0.2336], ["S", "8c", 0.1698, 0.7149, 0.8814]], "relaxed_in": "r²SCAN", "starting_structure": "a calculated one from the Materials Project"}, "notes_on_the_results": {"notes": ["Band gap in G₀W₀, with spin–orbit coupling: 4.01 eV, direct, at Γ.", "Without the coupling the band gap is 4.02 eV, direct, at Γ. In r²SCAN the conduction-band bottom lies elsewhere, at a point near k = (0, 0.5, 0.41). G₀W₀ puts the band there 0.19 eV above its own bottom. Here k is in the reciprocal axes of the conventional cell. The steps and the error that follow are of that gap.", "In r²SCAN, G₀W₀'s two edge states lie 2.74 eV apart. With bare exact exchange in place of r²SCAN's exchange and correlation they would lie 12.5 eV apart, so screening takes back 8.5 eV. The quasiparticles' weights Z are 0.72 at the top and 0.80 at the bottom.", "Convergence: 16 k-points, with the screening and the empty bands cut off at 100 eV, give an unconverged 3.41 eV between the final edge states. Extrapolating the mesh, from 8 and 16 points, changes that by 0.00 eV. The DFT code's own correction for the incomplete basis, taken from two further runs on that finer mesh, one without it and one with it and with the program's own choice of bands and screening cutoff, changes those states' separation by +0.61 eV. The numerical error is about ±0.25 eV, mostly from the basis. That error's share from the basis isn't measured for this crystal, but is taken as 40% of the correction, and at least 0.25 eV.", "The compact d levels of Cu converge very slowly with the basis in GW, so where they form a band edge, the gap rests on the DFT code's correction for that basis, and may be off by a few tenths of an eV."], "on_the_method": {"caveats": ["The compact d levels of Cu converge very slowly with the basis in GW, so where they form a band edge, the gap rests on the DFT code's correction for that basis, and may be off by a few tenths of an eV.", "The numerical error is about ±0.25 eV, mostly from the basis. That error's share from the basis isn't measured for this crystal, but is taken as 40% of the correction, and at least 0.25 eV."], "uncertainty_of_the_calculation": {"band gap": "0.25 eV"}}}, "run_times": {"this_calculation": ["G₀W₀@r²SCAN quasiparticle energies with their ground state (32 atoms, 8 k-points, 1,307 bands, 100 eV screening cutoff): 49 s on 16 vCPUs (AMD EPYC).", "G₀W₀@r²SCAN quasiparticle energies with their ground state (32 atoms, 16 k-points, 1,307 bands, 100 eV screening cutoff): 60 s on 60 vCPUs (AMD EPYC).", "G₀W₀@r²SCAN quasiparticle energies without the basis correction, with their ground state (32 atoms, 16 k-points, 1,307 bands, 100 eV screening cutoff): 82 s on 16 vCPUs (Intel Xeon).", "G₀W₀@r²SCAN quasiparticle energies with the basis correction, with their ground state (32 atoms, 16 k-points, 811 bands, 100 eV screening cutoff): 76 s on 16 vCPUs (Intel Xeon).", "r²SCAN single point with band energies, 2 runs (32 atoms, 24 k-points): 16 s (bands at 2 k-points) and 26 s (bands at 1 k-point) on 4 vCPUs (AMD EPYC).", "r²SCAN+SOC single point with band energies (32 atoms, 24 k-points, with a search for the band edges over many further k-points): 46 s on 16 vCPUs (AMD EPYC).", "Together these used 2.2 vCPU-hours."]}}